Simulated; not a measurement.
{"formula": "FePd8Pt2", "space_group": "C2/m", "property": "relaxed structure and formation energy", "method": {"name": "r²SCAN", "program": "dft", "known_error": "On magnetic metals in our tests, it missed measured formation enthalpies by 0.08 eV per atom and volumes by 2% on average. Its competing phases and elements may have used any of our builds. Put on one zero, their energies agreed within 0.13 meV per atom in nine of ten, but about one magnetic run in fifty ended in another state."}, "notes": ["A learned potential took the relaxation's first steps, and DFT finished it. No distortion of lower symmetry was looked for, except any that an order of spins or orbitals brings, so the crystal may be unstable against one.", "The values with spin–orbit coupling rest on a further run, with no atom moved and the spins started along c. All the others leave it out.", "The hull is built from a list of measured and predicted phases of these elements, in the same method. Most of those were relaxed by a learned potential and then loosely by DFT, which in a few left the potential's cell as it was.", "In our tests the cohesive energies of 22 transition metals missed by 0.4 eV per atom on average, and a compound carries its elements' errors in proportion.", "The states at the Fermi level are averaged over about 0.1 eV.", "A label such as Pd1 counts that element's sites, in the structure's order.", "The formation energy is relative to ferromagnetic bcc Fe, fcc Pd (ferromagnetic in r²SCAN, unlike the real metal; the moments lower that metal by about 10 meV per Pd atom) and fcc Pt.", "Our list of phases has no other structure of this formula, so none was compared.", "r²SCAN puts the magnetic metals Cr, Fe and Co too low in energy beside many of their compounds, so one that has been made can seem unstable, most of all where that element is among its competing phases. In our tests, the formation energies of CoSb, Co₂P, Zr₂Co, HfCo₂, FeGe, FeSi and Cr₃Si lay about 0.1 to 0.2 eV per atom above measured ones, but those of Pt's alloys with Cr or Fe (CrPt₃, FePt, FePt₃ and Fe₃Pt) lay about as far below.", "r²SCAN can give a metal moments that are too large, or that the real one lacks, and can choose the wrong order."], "structure": {"cell": {"a": 14.072, "b": 3.894, "c": 6.142, "beta": 104.85}, "sites": [["Fe", "2a", 0, 0, 0], ["Pd", "4i", 0.0891, 0, 0.4436], ["Pd", "4i", 0.1799, 0, 0.9083], ["Pd", "4i", 0.367, 0, 0.8252], ["Pd", "4i", 0.4557, 0, 0.2683], ["Pt", "4i", 0.2749, 0, 0.3675]], "relaxed_in": "r²SCAN", "before_relaxation": {"source": "a calculated one from the Alexandria database", "space_group": "C2/m", "cell": {"a": 14.172, "b": 3.932, "c": 6.205, "beta": 105.1}, "sites": [["Fe", "2a", 0, 0, 0], ["Pd", "4i", 0.0893, 0, 0.4443], ["Pd", "4i", 0.1801, 0, 0.9083], ["Pd", "4i", 0.367, 0, 0.825], ["Pd", "4i", 0.4555, 0, 0.2683], ["Pt", "4i", 0.2746, 0, 0.3675]]}}, "values": {"formation_energy_eV_per_atom": -0.093, "energy_above_hull_meV_per_atom": 18, "cohesive_energy_eV_per_atom": 4.53, "band_gap_eV": 0.0, "states_at_fermi_level_per_eV_per_atom": 0.98, "unenhanced_sommerfeld_coefficient_mJ_per_K2_per_mol_of_atoms": 2.31, "density_g_per_cm3": 13.24, "volume_Å3_per_atom": 14.79, "magnetic_order": "ferromagnetic", "kind_of_order_is_decided_in_this_method": true, "net_moment_μB_per_formula_unit": 6.64, "formation_energy_with_spin_orbit_eV_per_atom": -0.093, "band_gap_with_spin_orbit_eV": 0.0, "states_at_fermi_level_with_spin_orbit_per_eV_per_atom": 0.99, "dimensions_of_bonding": 3, "is_polar": false, "nearest_neighbours_Å": {"Fe–Pd": 2.69, "Pd–Pd": 2.69, "Pt–Pt": 2.74}, "neighbours": {"Fe": "12 Pd (2 at 2.69, 8 at 2.72 and 2 at 2.73 Å) [cuboctahedron]", "Pd1": "1 Fe at 2.69 Å, 8 Pd at 2.72 to 2.81 Å and 3 Pt at 2.77 Å [cuboctahedron]", "Pd2": "1 Fe at 2.73 Å, 8 Pd at 2.73 to 2.81 Å and 3 Pt (2 at 2.76 and 1 at 2.79 Å) [cuboctahedron]", "Pd3": "7 Pd at 2.69 to 2.81 Å, 2 Fe at 2.72 Å and 3 Pt (1 at 2.78 and 2 at 2.82 Å) [cuboctahedron]", "Pd4": "9 Pd at 2.69 to 2.81 Å, 2 Fe at 2.72 Å and 1 Pt at 2.76 Å [cuboctahedron]", "Pt": "2 Pt at 2.74 Å and 10 Pd at 2.76 to 2.82 Å [cuboctahedron]"}, "shortest_distances_of_other_pairs_Å": {"Fe–Fe": 3.89, "Fe–Pt": 3.95}, "lowest_mixture_of_other_formulas": [{"formula": "FePd6Pt2", "space_group": "P4_2/mnm", "share_of_atoms": 0.818, "formation_energy_eV_per_atom": -0.135, "structure_is_by_analogy": true}, {"formula": "Pd", "share_of_atoms": 0.182}], "energy_above_that_mixture_meV_per_atom": 18}, "run_times": {"relaxation_and_ground_state": ["The learned potential PET-OMat, first guess at the structure, which DFT may not use (11 atoms): 11 s on 4 vCPUs (AMD EPYC).", "r²SCAN single point, 2 runs (11 atoms): 17 s (72 k-points, spin-polarised) and 17 s (200 k-points, light settings) on 4 vCPUs (AMD EPYC).", "r²SCAN single point, 15 runs (spin-polarised): from 11 s (11 atoms, 200 k-points, light settings) to 2.0 min (44 atoms, 140 k-points) on 16 vCPUs (AMD EPYC), summing to 7.0 min.", "r²SCAN relaxation, 5 runs (spin-polarised, 4 steps): from 21 s (11 atoms, 240 k-points) to 2.4 min (44 atoms, 140 k-points) on 16 vCPUs (AMD EPYC), summing to 4.9 min.", "r²SCAN single point with band energies (11 atoms, 600 k-points, bands at 372 k-points, spin-polarised): 47 s on 16 vCPUs (AMD EPYC).", "r²SCAN single point with density of states (11 atoms, 135 k-points, 1,080-point k-mesh for the density of states, spin-polarised): 19 s on 16 vCPUs (AMD EPYC).", "r²SCAN+SOC single point with density of states (11 atoms, 135 k-points, 1,080-point k-mesh for the density of states): 85 s on 16 vCPUs (AMD EPYC).", "Together these used 3.9 vCPU-hours."]}}